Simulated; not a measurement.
{"formula": "MnIn6Cl8", "space_group": "R-3", "property": "altermagnetism and spin splitting", "method": {"name": "r²SCAN+U+rVV10 (U = 1.7 eV on Mn)", "program": "dft", "known_error": "Its classing of a given order agreed with a second analysis for all 137 antiferromagnets in our tests, so it is as sure as the calculated order and structure."}, "notes": ["In the calculated order, spins are opposed in all of the Mn–Mn pairs at 7.87 Å and in none at 9.31 Å. The real crystal's pattern can be another.", "The remaining notes are on the crystal's structure and ground state.", "In our tests on five chlorides and bromides, the gap in r²SCAN with a U was up to 1.5 eV too narrow.", "r²SCAN+U+rVV10 can choose the wrong magnetic order, or give one to a crystal that really has none."], "caution": "The crystal's structure or ground state is in some doubt; see the notes after the results.", "values": {"is_altermagnet": false, "largest_spin_moment_within_a_sphere_μB": 4.47}, "structure": {"cell": {"a": 9.311, "c": 17.229}, "sites": [["Mn", "3a", 0, 0, 0], ["In", "18f", 0.0103, 0.4039, 0.9124], ["Cl", "6c", 0, 0, 0.2769], ["Cl", "18f", 0.0352, 0.7959, 0.9175]], "relaxed_in": "r²SCAN+U+rVV10 (U = 1.7 eV on Mn)", "starting_structure": "a calculated one from the Alexandria database"}, "ground_state": {"method": "r²SCAN+U+rVV10", "program": "dft", "energy_above_hull_meV_per_atom": 28, "magnetic_order": "antiferromagnetic"}, "notes_on_the_results": {"notes": ["It isn't an altermagnet, since a translation takes one spin's atoms to the other's, which makes the two spins' bands the same at every k-point. None of the orders that were searched is one.", "The remaining notes are on the crystal's structure and ground state.", "The crystal's relaxation moved far from the starting structure.", "The spins lie 7.9 Å or more apart and hardly couple, so they would be paramagnetic at all but the lowest temperatures."]}}